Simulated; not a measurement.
{"conductor": "W (bcc)", "boundary": "Σ9 (114)[1-10] symmetric tilt boundary", "disorientation_deg": 38.9, "guest": "Ta", "series": ["The resistance that guests add to the Σ9 (114)[1-10] symmetric tilt boundary of W (bcc)", "The resistance that Ta adds to conductors' grain boundaries"], "method": "Landauer transmission at zero bias between two semi-infinite perfect crystals, from plane-wave PAW DFT in our DFT code, in r²SCAN, PBEsol, LAK (the meta-GGA of Lebeda, Aschebrock and Kümmel) and PBEsol+SOC (with spin–orbit coupling), all on one structure. The junction's potential comes from a slab of 65 atoms, with about 15 Å or more of each crystal, k-points that span 38 Å or more, a Gaussian smearing of 0.1 eV and no search for lower electronic states. Each crystal's potential comes from a bulk run of its own. The plane waves fade out smoothly around 330 eV in r²SCAN, 330 eV in PBEsol, 570 eV in LAK and 330 eV in PBEsol+SOC. The conductance per area, G, is averaged over the electrons' energies at 300 K, with the atoms at rest, and is summed over 1,607 inequivalent k-points in r²SCAN, which the program refined. With G₁ and G₂ the perfect crystals' ballistic conductances, the specific resistance is 1/G − (1/G₁ + 1/G₂)/2, a formula that takes the arriving electrons' directions to be randomised. 1 fΩ m² is 10⁻¹⁵ Ω m². Those sizes and methods are of the cell with 4.69 guests per nm². The clean boundary has the same cutoffs, in its own repeat.", "structure_found_by": "The clean boundary is flat, ordered and at 0 K. 4,197 trials on interatomic potentials, ranked by the learned potential PET-MAD, proposed its forms. r²SCAN relaxed the best in a periodic bicrystal, whose boundaries are about 13 Å apart, and this is the lowest that ended soundly, or the simplest that ties with it. It was then set between two perfect crystals at r²SCAN's lattice, which were held at the offset of that bicrystal's grains, and r²SCAN relaxed the 19 Å between them again, in a slab with about 7 Å or more of each. At 1.17 guests per nm², a learned potential proposed the guest's sites, r²SCAN relaxed 7 of them, and the lowest sound one was taken. Each denser cell starts from that site in a smaller repeat, with no new search, so it needn't be the lowest form at its coverage, and whether it would form wasn't calculated. Every cell was relaxed as a bicrystal with guests at one of its two boundaries, whose grains could part and slide, and then between perfect crystals as the clean one was. The guests are an ordered array, and not a random one. The dilute guest had no moment over 0.1 μB, so no cell has spin.", "tests": "On 15 ordered grain boundaries in 11 conductors, 25 Å of each crystal in the slab changed the resistance by at most 0.5%. Relaxing a region about 10 Å thicker around each of those boundaries changed its resistance by at most 2%. As a second code, SIESTA with TBtrans repeated 200 of our smaller ordered boundaries in PBEsol, on the same structures and by the same formula. Of those, 95 had a guest, and 183 were drawn at random. It gave no result on 2 more. Our DFT code's whole resistance differed from SIESTA's by a median 1.3%, and by at most 20%. In seven null tests, in which the guest was the host's own atom in a shaken supercell, the resistance came within 1.5% of the clean boundary's, and our margin for a real change is twice that. Without the refined run, what the guests add in the main method moved by a median 0.2% of the clean boundary's resistance, and by at most 3%, in 51 cells of 19 cases. A null test at copper's coherent twin was then 3.6% off, so without that run the margin is 7% at a boundary that reflects under a tenth.", "lab_check": "We found no usable measurement of what a known amount of an impurity adds to a boundary's resistance. On elemental metals' clean boundaries this method missed its lab check, as in earlier studies, since real polycrystals resisted up to several times as much.", "the_dilute_site": {"about": "In r²SCAN, PBEsol and RPBE, on r²SCAN's structures, scaled to each method's lattice, at a fixed length and at 0 K. A negative energy favours the boundary over the guest's lowest site in the bulk. In 20 tests, twice the area moved such an energy by about 0.04 eV on average (3 to 6% of the mean size), and by 0.2 eV at most. The lab check above isn't of these energies.", "sort": "in place of W", "distance_from_the_boundary's_plane_A": 0.13, "segregation_energy_eV": {"r²SCAN": -0.67, "PBEsol": -0.62, "RPBE": -0.62}}, "by_coverage": [{"guests_per_nm2": 1.17, "guests'_spacing_along_their_rows_and_between_those_A": [9.0, 9.5], "doubts": ["Some of these results are doubtful; see the notes after them."], "results": {"r²SCAN": {"specific_resistance_fOhm_m2": 1.32, "conductance_per_fOhm_m2": 0.4048, "perfect_crystal's_ballistic_conductance_per_fOhm_m2": 0.869, "percent_of_channels_reflected": 53.4, "program's_estimate_of_the_k_sum's_error_in_the_conductance_percent": 0.8}, "PBEsol": {"specific_resistance_fOhm_m2": 1.22, "conductance_per_fOhm_m2": 0.441, "perfect_crystal's_ballistic_conductance_per_fOhm_m2": 0.953, "percent_of_channels_reflected": 53.7, "program's_estimate_of_the_k_sum's_error_in_the_conductance_percent": 0.9}, "LAK": {"specific_resistance_fOhm_m2": 1.55, "conductance_per_fOhm_m2": 0.3497, "perfect_crystal's_ballistic_conductance_per_fOhm_m2": 0.765, "percent_of_channels_reflected": 54.3, "program's_estimate_of_the_k_sum's_error_in_the_conductance_percent": 0.8}, "PBEsol+SOC": {"specific_resistance_fOhm_m2": 1.58, "conductance_per_fOhm_m2": 0.3551, "perfect_crystal's_ballistic_conductance_per_fOhm_m2": 0.807, "percent_of_channels_reflected": 56.0, "program's_estimate_of_the_k_sum's_error_in_the_conductance_percent": 0.9}}, "clean_boundary's_specific_resistance_fOhm_m2": {"r²SCAN": 1.32, "PBEsol": 1.22, "LAK": 1.54, "PBEsol+SOC": 1.6}, "added_resistance_fOhm_m2": {"r²SCAN": 0.0, "PBEsol": -0.01, "LAK": 0.01, "PBEsol+SOC": -0.02}, "added_as_percent_of_the_clean": {"r²SCAN": 0, "PBEsol": -1, "LAK": 1, "PBEsol+SOC": -1}, "agreement": "The change is within our margin of 3% in every method.", "in_r²SCAN": {"guest's_neighbours_within_1.25_times_its_shortest_bonds_A": {"W": [2.73, 2.96, 3.04, 3.05, 3.08, 3.08, 3.08, 3.15, 3.15, 3.16, 3.22, 3.34, 3.34, 3.37, 3.37]}, "widening_over_the_clean_boundary_A": 0.01, "grains'_slide_from_the_start_A": 0.01, "largest_change_in_a_distance_under_3.5_A_from_the_start_A": 0.02, "guest's_Bader_charge_e": 1.05}, "notes_on_the_results": {"doubts": ["In r²SCAN and PBEsol and LAK and PBEsol+SOC this cell or the clean one lacks the second, refined self-consistent run, so their difference is less sure.", "In the transmission's longer slab r²SCAN leaves a force of 0.12 eV/Å on a relaxed atom."]}}, {"guests_per_nm2": 2.35, "guests'_spacing_along_their_rows_and_between_those_A": [5.3, 8.1], "doubts": ["Some of these results are doubtful; see the notes after them."], "results": {"r²SCAN": {"specific_resistance_fOhm_m2": 1.27, "conductance_per_fOhm_m2": 0.414, "perfect_crystal's_ballistic_conductance_per_fOhm_m2": 0.869, "percent_of_channels_reflected": 52.4, "program's_estimate_of_the_k_sum's_error_in_the_conductance_percent": 0.6}, "PBEsol": {"specific_resistance_fOhm_m2": 1.17, "conductance_per_fOhm_m2": 0.4496, "perfect_crystal's_ballistic_conductance_per_fOhm_m2": 0.951, "percent_of_channels_reflected": 52.7, "program's_estimate_of_the_k_sum's_error_in_the_conductance_percent": 0.7}, "LAK": {"specific_resistance_fOhm_m2": 1.49, "conductance_per_fOhm_m2": 0.3579, "perfect_crystal's_ballistic_conductance_per_fOhm_m2": 0.765, "percent_of_channels_reflected": 53.2, "program's_estimate_of_the_k_sum's_error_in_the_conductance_percent": 0.6}, "PBEsol+SOC": {"specific_resistance_fOhm_m2": 1.54, "conductance_per_fOhm_m2": 0.3603, "perfect_crystal's_ballistic_conductance_per_fOhm_m2": 0.808, "percent_of_channels_reflected": 55.4, "program's_estimate_of_the_k_sum's_error_in_the_conductance_percent": 0.8}}, "clean_boundary's_specific_resistance_fOhm_m2": {"r²SCAN": 1.32, "PBEsol": 1.22, "LAK": 1.54, "PBEsol+SOC": 1.6}, "added_resistance_fOhm_m2": {"r²SCAN": -0.06, "PBEsol": -0.05, "LAK": -0.06, "PBEsol+SOC": -0.06}, "added_as_percent_of_the_clean": {"r²SCAN": -4, "PBEsol": -4, "LAK": -4, "PBEsol+SOC": -4}, "agreement": "All 4 methods with a value have it lower the resistance, by 4%.", "in_r²SCAN": {"guest's_neighbours_within_1.25_times_its_shortest_bonds_A": {"W": [2.71, 2.97, 3.04, 3.05, 3.05, 3.07, 3.08, 3.13, 3.15, 3.18, 3.22, 3.34, 3.34, 3.36, 3.38]}, "widening_over_the_clean_boundary_A": 0.02, "grains'_slide_from_the_start_A": 0.04, "largest_change_in_a_distance_under_3.5_A_from_the_start_A": 0.09, "guest's_Bader_charge_e": 1.05}, "notes_on_the_results": {"doubts": ["In r²SCAN and PBEsol and LAK and PBEsol+SOC this cell or the clean one lacks the second, refined self-consistent run, so their difference is less sure.", "In the transmission's longer slab r²SCAN leaves a force of 0.11 eV/Å on a relaxed atom."]}}, {"guests_per_nm2": 4.69, "guests'_spacing_along_their_rows_and_between_those_A": [4.5, 4.8], "doubts": ["Some of these results are doubtful; see the notes after them."], "results": {"r²SCAN": {"specific_resistance_fOhm_m2": 1.21, "conductance_per_fOhm_m2": 0.423, "perfect_crystal's_ballistic_conductance_per_fOhm_m2": 0.869, "percent_of_channels_reflected": 51.3, "program's_estimate_of_the_k_sum's_error_in_the_conductance_percent": 0.7}, "PBEsol": {"specific_resistance_fOhm_m2": 1.13, "conductance_per_fOhm_m2": 0.4587, "perfect_crystal's_ballistic_conductance_per_fOhm_m2": 0.951, "percent_of_channels_reflected": 51.8, "program's_estimate_of_the_k_sum's_error_in_the_conductance_percent": 0.6}, "LAK": {"specific_resistance_fOhm_m2": 1.44, "conductance_per_fOhm_m2": 0.3634, "perfect_crystal's_ballistic_conductance_per_fOhm_m2": 0.763, "percent_of_channels_reflected": 52.4, "program's_estimate_of_the_k_sum's_error_in_the_conductance_percent": 0.7}, "PBEsol+SOC": {"specific_resistance_fOhm_m2": 1.52, "conductance_per_fOhm_m2": 0.3627, "perfect_crystal's_ballistic_conductance_per_fOhm_m2": 0.808, "percent_of_channels_reflected": 55.1, "program's_estimate_of_the_k_sum's_error_in_the_conductance_percent": 0.8}}, "clean_boundary's_specific_resistance_fOhm_m2": {"r²SCAN": 1.32, "PBEsol": 1.22, "LAK": 1.54, "PBEsol+SOC": 1.6}, "added_resistance_fOhm_m2": {"r²SCAN": -0.11, "PBEsol": -0.1, "LAK": -0.1, "PBEsol+SOC": -0.08}, "added_as_percent_of_the_clean": {"r²SCAN": -8, "PBEsol": -8, "LAK": -7, "PBEsol+SOC": -5}, "agreement": "All 4 methods with a value have it lower the resistance, by 5% to 8%.", "in_r²SCAN": {"guest's_neighbours_within_1.25_times_its_shortest_bonds_A": {"W": [2.7, 3.02, 3.02, 3.04, 3.04, 3.11, 3.11, 3.11, 3.11, 3.2, 3.2, 3.36, 3.36, 3.36, 3.36]}, "widening_over_the_clean_boundary_A": 0.03, "grains'_slide_from_the_start_A": 0.08, "largest_change_in_a_distance_under_3.5_A_from_the_start_A": 0.07, "guest's_Bader_charge_e": 1.05}, "notes_on_the_results": {"doubts": ["In r²SCAN and PBEsol and LAK and PBEsol+SOC this cell or the clean one lacks the second, refined self-consistent run, so their difference is less sure.", "In the transmission's longer slab r²SCAN leaves a force of 0.12 eV/Å on a relaxed atom."]}}], "the_boundary": {"about": "In r²SCAN, for the clean boundary in the periodic bicrystal. A bond joins atoms within 3.83 Å. An atom is disturbed if its neighbours lie, as a root mean square, over a tenth of the shortest bond from their places in either grain.", "lattice_constants_A": [3.169, 3.169, 3.169], "energy_J_m2": 2.654, "excess_volume_A3_per_A2": 0.35, "repeat's_area_A2": 21.3, "the_boundary's_plane_is": "no mirror or glide plane", "disturbed_atoms_per_nm2": 28.2, "net_bonds_missing_per_nm2": 14.1, "shortest_distances_A": {"bicrystal": {"W–W": 2.59}, "bulk": {"W–W": 2.74}}}, "structure_at_4.69_guests_per_nm2": {"guest's_place_among_the_atoms_between_counted_from_0": 13, "repeat_in_the_plane_A": [[4.4816, 0.0, 0.0], [-2.2408, 4.7535, 0.0]], "lower_crystal": {"fills_the_heights_below_A": 3.235, "vectors_A": [[-4.4816, 0.0, 0.0], [-2.2408, -4.7535, 0.0], [2.2408, 2.1127, 0.7469]], "atoms_A": [["W", 1.12, 2.423, 6.596]]}, "atoms_between_A": [["W", 1.12, 3.477, 3.606], ["W", 1.12, 0.835, 4.353], ["W", -1.121, 2.95, 5.101], ["W", 3.361, 0.313, 5.845], ["W", 1.12, 2.421, 6.606], ["W", -1.121, 4.537, 7.342], ["W", 3.361, 1.9, 8.09], ["W", 1.12, 4.015, 8.82], ["W", 1.12, 1.354, 9.595], ["W", -1.121, 3.487, 10.336], ["W", 3.36, 0.788, 11.04], ["W", 1.12, 2.965, 11.746], ["W", 3.36, 2.342, 13.136], ["Ta", 1.12, 0.288, 13.136], ["W", 1.119, 2.966, 14.526], ["W", 3.36, 0.789, 15.232], ["W", -1.122, 3.488, 15.938], ["W", 1.119, 1.354, 16.674], ["W", 1.119, 4.017, 17.452], ["W", 3.36, 1.902, 18.181], ["W", -1.122, 4.54, 18.932], ["W", 1.119, 2.422, 19.663], ["W", 3.36, 0.314, 20.429], ["W", -1.122, 2.952, 21.17], ["W", 1.119, 0.838, 21.92]], "upper_crystal": {"fills_the_heights_above_A": 22.287, "vectors_A": [[4.4816, 0.0, 0.0], [2.2408, 4.7535, 0.0], [-2.2408, -2.1127, 0.7469]], "atoms_A": [["W", 1.119, 2.423, 19.673]]}}, "run_times": ["r²SCAN relaxation between two leads, in our DFT code, 2 runs (43 atoms): 42 to 118 s each on 16 vCPUs (AMD EPYC, Intel Xeon 6975P-C).", "r²SCAN relaxation of a bicrystal and its third vector, in our DFT code (136 atoms): 21 s on one H100.", "r²SCAN relaxation of a bicrystal and its third vector, in our DFT code (136 atoms): 104 s on 32 vCPUs (Intel Xeon).", "r²SCAN relaxation between two leads, in our DFT code (172 atoms): 20 s on one H100.", "r²SCAN transmission in our DFT code (260 atoms): 4,680 s on 32 vCPUs (AMD EPYC).", "PBEsol transmission in our DFT code (260 atoms): 3,683 s on 32 vCPUs (AMD EPYC).", "LAK transmission in our DFT code, 2 runs (130 to 260 atoms): 3,817 to 16,493 s each on 32 vCPUs (AMD EPYC, AMD EPYC 9755).", "PBEsol+SOC transmission in our DFT code, 2 runs (130 to 260 atoms): 983 to 1,845 s each on one H100.", "r²SCAN transmission in our DFT code, 2 runs (65 atoms): 1,376 to 2,286 s each on 16 vCPUs (AMD EPYC 9755, Intel Xeon 6975P-C).", "PBEsol transmission in our DFT code, 2 runs (65 atoms): 1,046 to 1,650 s each on 16 vCPUs (AMD EPYC, Intel Xeon Platinum 8375C).", "LAK transmission in our DFT code, 2 runs (65 atoms): 1,967 to 4,878 s each on 16 vCPUs (Intel Xeon).", "PBEsol+SOC transmission in our DFT code, 2 runs (65 atoms): 4,596 to 6,473 s each on 32 vCPUs (AMD EPYC 9755, Intel Xeon).", "r²SCAN relaxation of a bicrystal and its third vector, in our DFT code, 4 runs (34 to 68 atoms): 67 to 174 s each on 16 vCPUs (AMD EPYC 9755, Intel Xeon, Intel Xeon 6975P-C).", "r²SCAN relaxation between two leads, in our DFT code (86 atoms): 175 s on 32 vCPUs (AMD EPYC 9755).", "r²SCAN transmission in our DFT code (130 atoms): 184 s on one H100.", "PBEsol transmission in our DFT code (130 atoms): 159 s on one H100."]}